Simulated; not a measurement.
{"formula": "AgNiCo2F8", "space_group": "Cmmm", "property": "electronic permittivity and Born charges", "method": {"name": "HSE06 perturbation theory, with the ions held, on the structure from r²SCAN+U (U = 2.4 eV on Ni and 2.3 eV on Co), in its magnetic order", "program": "dft", "known_error": "In our tests of HSE06 on 15 magnetic insulators, beside four in which it gave no value or didn't finish, the electronic permittivity was typically 6% from the measured one, and no crystal's mean error was much over 10%, except in two compounds of Eu, whose values were 20 and 51% too high, but no tested crystal had a moment on a 4d or 5d metal."}, "notes": ["The indices and the reflectance, at normal incidence, hold well below the gap and above the vibrations, and the polarisability is by Clausius and Mossotti's relation. A single permittivity is a mean over directions, and the single index and the reflectance follow from the mean electronic permittivity. The principal indices are listed lowest first, and the birefringence is their spread.", "Tensors have x along a and y in the plane of a and b, and a Born tensor is that of the atom at its site's listed position, with a row for each direction of the field. An element's sites are numbered in the structure's order.", "The structure's stability wasn't tested in HSE06.", "The remaining notes are on the crystal's structure and ground state.", "r²SCAN+U can choose the wrong magnetic order, or give one to a crystal that really has none."], "caution": "Some of these results are doubtful; see the notes after them.", "structure": {"cell": {"a": 6.673, "b": 6.644, "c": 6.595}, "sites": [["Ag", "2a", 0, 0, 0], ["Ni", "2d", 0, 0, 0.5], ["Co", "4l", 0, 0.5, 0.2599], ["F", "4i", 0, 0.3156, 0], ["F", "4j", 0, 0.3023, 0.5], ["F", "8o", 0.2044, 0, 0.2767]], "relaxed_in": "r²SCAN+U (U = 2.4 eV on Ni and 2.3 eV on Co)", "starting_structure": "a calculated one from the Alexandria database"}, "values": {"electronic_permittivity": 3.2, "refractive_index": 1.79, "principal_refractive_indices": [1.736, 1.779, 1.852], "birefringence": 0.116, "reflectance_below_the_gap": 0.08, "electronic_polarisability_Å3_per_formula_unit": 14.8, "electronic_permittivity_tensor": [[3.43, 0, 0], [0, 3.17, 0], [0, 0, 3.01]], "born_charges_e": [{"site": "Ag", "mean": 2.38, "tensor": [[2.07, 0, 0], [0, 2.94, 0], [0, 0, 2.12]]}, {"site": "Ni", "mean": 2.14, "tensor": [[1.87, 0, 0], [0, 2.25, 0], [0, 0, 2.29]]}, {"site": "Co", "mean": 2.25, "tensor": [[2.32, 0, 0], [0, 2.16, 0], [0, 0, 2.28]]}, {"site": "F1", "mean": -1.12, "tensor": [[-0.54, 0, 0], [0, -1.98, 0], [0, 0, -0.85]]}, {"site": "F2", "mean": -1.18, "tensor": [[-0.64, 0, 0], [0, -1.54, 0], [0, 0, -1.37]]}, {"site": "F3", "mean": -1.1, "tensor": [[-1.55, 0, -0.01], [0, -0.62, 0], [0.18, 0, -1.13]]}]}, "ground_state": {"method": "r²SCAN+U", "program": "dft", "energy_above_hull_meV_per_atom": 28, "magnetic_order": "antiferromagnetic", "kind_of_order_is_decided_in_this_method": false}, "notes_on_the_results": {"notes": ["Where the gap without exact exchange is narrow or closed, as it is here, HSE06's electronic permittivity can be far off.", "The remaining notes are on the crystal's structure and ground state.", "The magnetic order is undecided, since the lowest states are too close to rank with confidence.", "The crystal has moments on Ag, which has no U, and in our tests on such compounds so narrow a gap in r²SCAN+U was typically a seventh of HSE06's."]}, "run_times": {"this_property": ["HSE06 single point (24 atoms, 36 k-points, spin-polarised): 5.7 min on 16 vCPUs (Intel Xeon).", "HSE06 DFPT permittivity and Born charges with their ground state (24 atoms, 36 k-points, further k-points of its own for the field's response, spin-polarised): 11 min on 32 vCPUs (Intel Xeon).", "Together these used 7.5 vCPU-hours."]}}